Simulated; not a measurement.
{"formula": "Na2Cu(CO3)(PO4)", "space_group": "P2_1/m", "property": "refractive index and optical absorption", "method": {"name": "r²SCAN by independent particles, moved to HSE06's gap, without excitons, local fields, phonons or spin–orbit coupling", "program": "dft", "known_error": "We have no test on magnets, and in our tests on 54 other crystals with direct gaps over 1.2 eV, it missed the refractive index measured below the gap by 3% on average."}, "notes": ["The onsets share the error of HSE06's gap. In our tests on nine magnetic oxides of copper, HSE06's gap was always wider than the measured one, by 1.4 eV on average.", "The remaining notes are on the crystal's structure and ground state.", "r²SCAN can choose the wrong magnetic order, or give one to a crystal that really has none."], "caution": "The crystal's structure or ground state is in some doubt; see the notes after the results.", "structure": {"cell": {"a": 5.103, "b": 6.376, "c": 8.891, "beta": 91.3}, "sites": [["Na", "4f", 0.2398, 0.0111, 0.2586], ["Cu", "2e", 0.2134, 0.25, 0.8544], ["C", "2e", 0.2737, 0.25, 0.5806], ["P", "2e", 0.7112, 0.25, 0.0748], ["O", "2e", 0.0455, 0.25, 0.6408], ["O", "2e", 0.3088, 0.25, 0.4431], ["O", "2e", 0.408, 0.25, 0.0516], ["O", "2e", 0.465, 0.25, 0.6799], ["O", "2e", 0.839, 0.25, 0.9205], ["O", "4f", 0.2032, 0.5586, 0.8305]], "relaxed_in": "r²SCAN", "starting_structure": "a calculated one from the Materials Project"}, "values": {"refractive_index_at_long_wavelengths": 1.94, "electronic_permittivity": 3.77, "refractive_index_at_589_nm": 2.38, "refractive_index_at_589_nm_by_polarisation": {"at 13° from a": 1.96, "at 11° from c": 2.38, "along b": 2.72}, "birefringence_at_long_wavelengths": 0.245, "birefringence_at_589_nm": 0.765, "abbe_number": null, "onset_of_direct_absorption_at_1_per_μm_eV": 2.32, "onset_above_band_gap_eV": 0.03, "onset_of_direct_absorption_at_10_per_μm_eV": 2.43, "direct_absorption_at_589_nm_per_μm": 0, "efficiency_of_an_ideal_solar_cell_0.5_μm_thick_by_direct_absorption_percent": 15.8}, "ground_state": {"method": "r²SCAN", "program": "dft", "energy_above_hull_meV_per_atom": 7, "magnetic_order": "antiferromagnetic"}, "notes_on_the_results": {"notes": ["Every transition is moved up by 1.06 eV, which makes the least direct gap 2.32 eV, as in HSE06. The band gap in HSE06 is 2.30 eV, and without phonons nothing is absorbed between the two.", "The transition across r²SCAN's least direct gap is weak: its Kane energy 2|p|²/m is 0.12 eV, as a mean over polarisations. That is summed over the 2 transitions within about 0.03 eV of the lowest. No transition at that point up to 3.0 eV higher has a mean Kane energy of 1 eV.", "Some polarisation reaches 1 per μm at 2.32 eV, and at 2.51 eV all of them do, a spread of 0.18 eV. The first polarisation lies at 3° from b and the last at 44° from c, 89° apart.", "Up to 9 eV, the mean ε₂, smoothed by 0.1 eV, has peaks of 6.8 at 2.7 eV, 0.73 at 4.9 eV and 0.87 at 5.5 eV.", "The mean index rises by 0.7759 from 656 to 486 nm, for an Abbe number of 1.8, which doesn't count, since the crystal absorbs at or near those wavelengths.", "Sunlight (AM1.5G) offers 9.0 mA/cm² above the band gap of 2.30 eV, of which a film 500 nm thick on a mirror, with no reflection at its front, absorbs 8.6. With only the radiative loss of a perfect absorber with that gap, a film's efficiency would be 15.8%.", "In a magnet one shift for all transitions is crude, and those within an ion's own shell, which colour many such crystals, are missing. Its magnetic order, with its orbitals, has less symmetry than the given structure, and so adds to any difference between polarisations. Domains, or warmth, would average that part out. Local fields, which are strong in a molecule or a molecular ion, would lower the index most along its bonds, and can halve the birefringence, though they hardly changed a carbonate's.", "The remaining notes are on the crystal's structure and ground state.", "Without a U, the gap in r²SCAN of a compound with moments on an open d shell can be several times too narrow."]}, "run_times": {"this_property": ["HSE06 single point with band energies (48 atoms, 16 k-points, bands at 7 k-points, spin-polarised): 2.2 min on 32 vCPUs (Intel Xeon).", "r²SCAN single point with independent-particle optics (48 atoms, 60 k-points, 30-point k-mesh for the optics, 306 bands, k·p interpolation between the k-points, spin-polarised): 5.3 min on 16 vCPUs (Intel Xeon).", "r²SCAN single point with independent-particle optics (48 atoms, 60 k-points, 1 k-point for the optics, 60 empty bands, spin-polarised): 3.6 min on 16 vCPUs (Intel Xeon).", "Together these used 3.5 vCPU-hours."]}}